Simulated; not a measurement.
{"formula": "ScPdGe", "space_group": "P-62m", "property": "dilute substitutional solute", "of": {"solute": "Sb"}, "method": {"name": "r²SCAN supercell, relaxed in a fixed cell and corrected for its strain", "program": "dft", "known_error": "In pure non-magnetic metals, plain r²SCAN missed 22 measured heats of solution by 0.13 eV on average and up to 0.5, 32 changes of volume by 0.6 Å³ and up to 3.8, with transition metals' the worst, and 18 bindings with a vacancy by 0.07 eV and up to 0.2, and all three heats at saturation were 0.3 to 0.7 eV too high; no compound was checked."}, "notes": ["One atom of Sb took the place of one of Ge or Pd or Sc in a supercell of 54 atoms that repeats every 10.4 Å, and the atoms were relaxed in the fixed cell. Each of four unlike sites was calculated.", "An element's sites are numbered in the order in which the structure lists them."], "caution": "The crystal's structure or ground state is in some doubt; see the notes after the results.", "structure": {"cell": {"a": 6.71, "c": 3.945}, "sites": [["Sc", "3f", 0.4231, 0, 0], ["Pd", "3g", 0.7515, 0, 0.5], ["Ge", "1a", 0, 0, 0], ["Ge", "2d", "1/3", "2/3", 0.5]], "relaxed_in": "r²SCAN", "starting_structure": "a calculated one from the Materials Project"}, "values": {"replaces": "Ge", "site": ["Ge", "1a", 0, 0, 0], "heat_of_solution_from_its_element_eV": -1.0, "chemical_potential_of_the_replaced_atom_for_that_heat_from_its_element_eV": -1.11, "heat_of_solution_at_saturation_eV": 0.61, "change_of_volume_Å3_per_solute_atom": 9.2}, "ground_state": {"method": "r²SCAN", "program": "dft", "energy_above_hull_meV_per_atom": 0, "magnetic_order": "none"}, "notes_on_the_results": {"notes": ["Its heat of solution on Ge1 is −1.00 eV, counted from rhombohedral Sb (space group R-3m), so dissolving it gives off heat. That is for the growth of the host that favours the solute most, with a chemical potential, counted from the element at 0 K, of −1.11 eV for Ge, in equilibrium with solid ScPd from the Materials Project. The heat would be −0.97 eV on Ge2, 0.57 eV on Pd and 1.40 eV on Sc, in the growth that favours each. So those differences needn't be site preferences. The Sb prefers the site of Ge1 to that of Pd by 1.70 eV where the host is grown poorest in Ge, the site of Ge1 to that of Pd by 1.07 eV where it is poorest in Pd, and the site of Ge1 to that of Pd by 0.76 eV where it is poorest in Sc. At saturation the heat on Ge1 is 0.61 eV, with chemical potentials, counted from the elements at 0 K, of −0.50 eV for Sb and 0.00 eV for Ge, in equilibrium with solid ScPdSb from the Materials Project. The higher the heat at saturation, the less dissolves.", "With the Sb on Ge1, relaxing moves the nearest atoms: 6 Pd by 0.12 Å outwards; 3 Sc by 0.08 Å outwards. The Sb stays on the site, and as nearest neighbours has 6 Pd at 2.70 Å and 3 Sc at 2.92 Å. By the cell's stress and the host's bulk modulus, each atom of Sb would swell the crystal by 9.2 Å³, or 54% of a mean atom's volume. For the fixed cell's strain, 0.02 eV has been taken off its energy there. This state has no moments, and no run started with one on the solute.", "On Ge2 the Sb would change the volume by +8.4 Å³, and has 3 Pd at 2.66 Å and 6 Sc at 2.90 Å. On Pd it would change the volume by +11.6 Å³, and has 4 Ge at 2.77 to 2.82 Å, 2 Pd at 2.80 Å and 6 Sc at 3.11 to 3.16 Å. On Sc it would change the volume by +6.2 Å³, and has 6 Pd at 2.85 to 3.27 Å, 5 Ge at 2.88 to 2.99 Å and 2 Sc at 3.42 Å.", "No site between the atoms was calculated. Each cell was relaxed again after the Sb had been pushed 0.3 Å off its place, so that no symmetry could hold it. That gained no more than 0.02 eV. A lower form may still have been missed. Zero-point motion and the entropy of vibrations are left out.", "The remaining notes are on the crystal's structure and ground state.", "Learned potentials relaxed some other structures of this formula and put them higher, and DFT didn't calculate them, so one may still be lower."]}, "run_times": {"this_property": ["Choice of a supercell: 3 s on 16 vCPUs (AMD EPYC).", "r²SCAN single point, 11 runs: from 40 s (9 atoms, 1,050 k-points) to 3.2 min (54 atoms, 175 k-points) on 16 vCPUs (AMD EPYC), summing to 17 min.", "r²SCAN relaxation in a fixed cell, 12 runs (54 atoms, 3×3×3 k-mesh): from 33 s (4 steps) to 1.9 min (6 steps) on 16 vCPUs (AMD EPYC), summing to 15 min.", "Together these used 8.6 vCPU-hours.", "Its runs, timed or not, include those on the perfect crystal, but not any shared ones behind its elements' energies and its competing phases."]}}